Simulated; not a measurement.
{"material": "amorphous SiO₂/largely crystalline HfO₂ with an oxide layer of Ca", "family": "dipole layers between amorphous silica and largely crystalline hafnia", "design": {"dopant": "Ca", "codopant": null, "share": 50}, "added_cations_1e14_per_cm2": {"Ca": 7.26}, "method": "Learned potentials made this structure. NEP89 quenched the two films, and PET-MAD relaxed them, and then, with every mass set to 25 u, melted the middle of the stack at 5000 K, held it at 3200 K for 4.5 ps, cooled it to 1400 K in 9 ps and then to 100 K, and relaxed it. r²SCAN at 500 eV (PAW, Γ point, dipole correction) then relaxed it for up to 12 steps, towards 0.12 eV/Å. Atoms tagged 0 stayed where the potentials put them, and those tagged 2 moved as one body. The undoped stacks' and crystalline oxides' values were calculated beforehand in the DFT code, with the same PAW files. A threshold shift is the vacuum step of a blank, which is the same stack with a layer of HfO₂, less this stack's.", "check_against_measurements": "This method missed its check: for six elements, differences between mean shifts were 0.32 V off, where 0.25 was allowed and predicting no change gives 0.44. That supports a large change's direction, and not its size. The other quantities are unchecked. No measured shift was compared for Ca.", "limits": "There is no silicon channel, gate metal or fixed charge, and the layer was put at the interface by hand. The potentials have no explicit long-range electrostatics. PET-MAD's energies favour large dipoles more than r²SCAN's do, so it probably exaggerates differences between layers. The slab's free faces can set its gap. The melt's height is fixed by an assumed volume for each oxide, which the added thickness mostly repeats.", "note": "This is one small glass. Its step scatters from glass to glass by 0.6 to 1.2 V, depending on the layer, so only the mean of many is a prediction. A state's shares are as the DFT code divides it among the atoms, and another division would give other shares.", "zero_of_the_shifts": "The blank only adds HfO₂ to HfO₂, which should shift nothing, yet its vacuum step lies 0.26 ± 0.05 V from that of the stack with no layer, for an unknown cause. So the zero of these shifts is unsure by about that much, and those from the blank were mostly more negative than the measured ones.", "threshold_shift_of_all_cells_V": {"mean": -0.842, "standard_error": 0.079, "cells": 128, "mean_from_the_stack_with_no_layer": -0.578}, "r2SCAN": {"vacuum_step_hafnia_less_silica_eV": 2.113, "slab_gap_eV": 2.996, "highest_filled_state_shares": {"Si": 0.0, "O": 0.95, "Hf": 0.05, "Ca": 0.0}, "lowest_empty_state_shares": {"Si": 0.26, "O": 0.6, "Hf": 0.0, "Ca": 0.14}, "threshold_shift_V": -2.509, "largest_force_left_eV_per_angstrom": 0.112, "dopants": {"Ca": {"effective_coordination_number": 4.91, "oxygen_bond_angstrom": 2.381, "share_of_its_oxygens_on_Si": 0.59, "share_of_its_oxygens_on_Hf": 0.62}}, "Si_O_Si_bridges": 40, "oxygens_on_one_Si": 16, "O_O_bonds": 0}, "structure_from_the_learned_potentials": {"cell_angstrom": [10.5, 10.5, 30.0], "elements": "Si O O Si Si Si Si O O Si Si O Si O O O O O O Si O O Si O O O O Si O Si O Si O O O O O O Si O O O Si O Si O Si Si O Si O Si Si O O Si O O O O O O O Si O Si O O O O O O O O O O Hf O O O O O O Hf Hf O Hf Hf Hf Hf O Hf O O Hf Hf Hf O O O O O O Hf Hf O O O O O O O Hf O O Hf O O O O O Hf O Hf O O O O O O O Hf O Hf O Hf Hf O O O Hf O Hf Hf O Ca O O Ca Ca O Ca O O Ca O Ca O Ca Ca", "tags": "1110011111001010100011011001101010001010101110000111001010011011011101011112112112111111121112112111212211211121221112212111221212211211211122111111111111111111", "positions_angstrom": [[0.282, 9.792, 15.211], [4.392, 4.922, 10.786], [2.687, 1.383, 13.051], [3.596, 3.694, 6.844], [5.059, 10.08, 8.664], [3.906, 2.006, 12.205], [9.969, 7.125, 13.415], [0.313, 1.754, 17.393], [2.494, 4.45, 12.738], [4.104, 9.734, 11.535], [6.963, 6.134, 8.431], [6.933, 4.547, 8.722], [6.448, 8.966, 13.388], [4.485, 0.013, 5.454], [4.9, 2.898, 13.11], [4.47, 0.942, 7.968], [4.419, 0.733, 15.027], [0.477, 1.61, 8.111], [4.698, 9.013, 7.516], [1.615, 8.083, 7.303], [1.949, 5.995, 10.701], [10.251, 5.927, 9.553], [4.222, 6.594, 6.797], [10.459, 4.411, 11.682], [8.124, 3.225, 11.026], [10.227, 4.294, 7.453], [6.672, 10.283, 8.83], [8.244, 0.899, 14.23], [2.417, 2.32, 15.416], [5.058, 1.201, 6.45], [4.702, 0.737, 11.588], [3.952, 9.093, 6.052], [10.042, 10.361, 9.94], [4.401, 7.62, 5.516], [2.312, 8.982, 6.094], [0.42, 6.954, 7.23], [0.955, 6.441, 13.256], [8.428, 6.353, 7.729], [4.345, 3.513, 9.936], [5.656, 6.439, 7.539], [1.82, 10.227, 14.783], [4.059, 3.789, 8.392], [2.874, 1.023, 14.636], [3.308, 2.656, 10.819], [7.256, 3.292, 9.693], [4.502, 2.638, 6.0], [7.608, 0.792, 7.932], [0.862, 3.185, 7.928], [8.03, 2.126, 8.803], [7.827, 6.972, 11.368], [9.026, 6.122, 14.197], [0.735, 4.898, 10.393], [9.959, 5.845, 7.969], [2.048, 3.235, 6.828], [4.879, 9.162, 12.881], [10.395, 0.1, 8.365], [7.25, 6.988, 9.828], [1.39, 3.783, 9.355], [3.802, 5.15, 6.196], [4.528, 9.358, 9.997], [7.624, 5.52, 11.986], [8.996, 0.065, 7.502], [3.625, 5.145, 19.785], [3.168, 5.555, 11.702], [0.916, 9.347, 8.104], [1.371, 4.911, 13.838], [5.771, 2.754, 10.056], [7.441, 10.321, 13.228], [6.688, 1.162, 6.615], [9.423, 7.493, 11.852], [2.917, 7.122, 7.712], [6.961, 8.078, 12.124], [3.802, 10.208, 20.561], [1.386, 3.585, 20.033], [1.123, 0.824, 20.337], [6.736, 0.326, 24.546], [8.801, 4.032, 12.981], [6.87, 9.821, 18.123], [8.666, 6.102, 22.906], [8.708, 7.434, 17.214], [2.578, 9.266, 11.709], [9.93, 4.061, 22.165], [8.785, 1.964, 13.136], [5.682, 10.11, 19.835], [2.874, 8.498, 19.255], [7.273, 1.412, 15.393], [1.045, 3.302, 16.414], [8.227, 4.55, 19.223], [0.033, 2.438, 21.047], [5.264, 5.902, 23.416], [9.135, 7.725, 20.753], [5.622, 2.374, 21.502], [5.144, 5.49, 17.847], [3.577, 9.493, 23.374], [3.718, 5.776, 16.431], [10.305, 6.018, 21.66], [7.603, 7.68, 22.2], [6.271, 4.113, 19.934], [6.05, 1.585, 19.543], [4.967, 4.722, 15.248], [6.649, 4.903, 24.39], [2.021, 5.296, 15.272], [0.369, 7.603, 22.67], [5.496, 9.944, 23.356], [5.338, 6.49, 19.78], [6.682, 8.514, 20.531], [7.41, 2.768, 22.457], [6.143, 6.222, 21.65], [10.099, 5.566, 19.695], [3.588, 7.561, 21.001], [1.988, 2.565, 22.291], [1.004, 8.714, 19.855], [2.741, 0.637, 22.119], [6.062, 7.972, 23.526], [9.364, 10.02, 19.336], [8.183, 8.35, 18.859], [2.615, 10.045, 18.033], [6.382, 0.358, 21.739], [4.622, 4.189, 22.393], [7.286, 6.428, 19.124], [3.51, 6.633, 23.918], [2.89, 4.08, 21.473], [4.852, 8.238, 18.707], [0.736, 0.071, 18.49], [8.545, 9.359, 22.818], [9.889, 0.894, 22.261], [5.373, 2.582, 17.06], [8.901, 2.489, 24.496], [0.277, 9.351, 16.729], [1.837, 5.728, 21.884], [4.457, 1.379, 22.943], [1.507, 5.165, 18.877], [7.942, 4.007, 17.442], [8.179, 1.018, 23.377], [0.256, 4.889, 17.326], [10.236, 9.448, 21.432], [8.303, 4.145, 23.591], [9.012, 2.733, 19.766], [3.922, 2.607, 20.351], [3.841, 7.58, 15.738], [2.46, 7.761, 22.674], [1.455, 9.692, 22.422], [4.748, 3.513, 18.704], [5.646, 2.712, 15.126], [6.511, 8.345, 14.828], [2.897, 8.149, 13.825], [9.616, 0.324, 14.866], [2.278, 6.869, 18.014], [0.252, 7.042, 16.614], [8.403, 0.914, 11.16], [0.166, 3.901, 14.3], [7.81, 1.583, 17.957], [2.712, 4.005, 17.557], [7.251, 3.928, 14.26], [7.398, 5.814, 16.178], [3.902, 6.632, 12.577], [0.809, 8.496, 10.609], [10.466, 8.457, 14.252], [5.163, 9.295, 16.476], [5.634, 5.172, 13.112]]}, "structure_after_r2SCAN": {"cell_angstrom": [10.5, 10.5, 30.0], "elements": "Si O O Si Si Si Si O O Si Si O Si O O O O O O Si O O Si O O O O Si O Si O Si O O O O O O Si O O O Si O Si O Si Si O Si O Si Si O O Si O O O O O O O Si O Si O O O O O O O O O O Hf O O O O O O Hf Hf O Hf Hf Hf Hf O Hf O O Hf Hf Hf O O O O O O Hf Hf O O O O O O O Hf O O Hf O O O O O Hf O Hf O O O O O O O Hf O Hf O Hf Hf O O O Hf O Hf Hf O Ca O O Ca Ca O Ca O O Ca O Ca O Ca Ca", "tags": "1110011111001010100011011001101010001010101110000111001010011011011101011112112112111111121112112111212211211121221112212111221212211211211122111111111111111111", "positions_angstrom": [[0.152, 9.808, 15.176], [4.364, 4.919, 10.766], [2.564, 1.36, 12.956], [3.596, 3.694, 6.844], [5.059, 10.08, 8.664], [3.813, 1.987, 12.162], [9.886, 7.152, 13.355], [0.128, 1.781, 17.244], [2.423, 4.468, 12.653], [4.037, 9.72, 11.507], [6.963, 6.134, 8.431], [6.933, 4.547, 8.722], [6.343, 8.98, 13.364], [4.485, 0.013, 5.454], [4.781, 2.905, 13.059], [4.47, 0.942, 7.968], [4.259, 0.757, 14.956], [0.477, 1.61, 8.111], [4.698, 9.013, 7.516], [1.615, 8.083, 7.303], [1.926, 6.006, 10.63], [10.23, 5.927, 9.547], [4.222, 6.594, 6.797], [10.41, 4.404, 11.649], [8.091, 3.234, 11.027], [10.227, 4.294, 7.453], [6.672, 10.283, 8.83], [8.094, 0.916, 14.218], [2.305, 2.421, 15.269], [5.058, 1.201, 6.45], [4.624, 0.727, 11.544], [3.952, 9.093, 6.052], [10.025, 10.353, 9.926], [4.401, 7.62, 5.516], [2.312, 8.982, 6.094], [0.42, 6.954, 7.23], [0.85, 6.461, 13.1], [8.428, 6.353, 7.729], [4.33, 3.506, 9.936], [5.656, 6.439, 7.539], [1.666, 10.288, 14.74], [4.059, 3.789, 8.392], [2.722, 1.069, 14.563], [3.267, 2.639, 10.758], [7.238, 3.289, 9.693], [4.502, 2.638, 6.0], [7.608, 0.792, 7.932], [0.862, 3.185, 7.928], [8.03, 2.126, 8.803], [7.735, 6.998, 11.36], [8.971, 6.152, 14.163], [0.712, 4.893, 10.388], [9.959, 5.845, 7.969], [2.048, 3.235, 6.828], [4.774, 9.169, 12.87], [10.395, 0.1, 8.365], [7.202, 7.008, 9.805], [1.39, 3.783, 9.355], [3.802, 5.15, 6.196], [4.511, 9.346, 9.977], [7.542, 5.544, 11.964], [8.996, 0.065, 7.502], [3.337, 5.224, 19.672], [3.128, 5.575, 11.652], [0.916, 9.347, 8.104], [1.259, 4.934, 13.714], [5.754, 2.741, 10.03], [7.311, 10.348, 13.187], [6.688, 1.162, 6.615], [9.311, 7.542, 11.81], [2.917, 7.122, 7.712], [6.841, 8.096, 12.088], [3.51, 10.27, 20.463], [1.096, 3.683, 19.923], [0.868, 0.938, 20.234], [6.438, 0.427, 24.441], [8.699, 4.069, 13.016], [6.597, 9.937, 18.063], [8.368, 6.204, 22.801], [8.413, 7.579, 17.131], [2.511, 9.245, 11.641], [9.632, 4.163, 22.059], [8.679, 1.99, 13.155], [5.386, 10.217, 19.759], [2.62, 8.563, 19.143], [7.106, 1.44, 15.355], [0.899, 3.329, 16.324], [7.94, 4.625, 19.18], [-0.241, 2.537, 20.973], [4.965, 6.004, 23.31], [8.849, 7.81, 20.652], [5.316, 2.492, 21.433], [4.914, 5.534, 17.76], [3.278, 9.595, 23.269], [3.504, 5.847, 16.367], [10.008, 6.124, 21.552], [7.304, 7.782, 22.094], [5.965, 4.222, 19.86], [5.733, 1.702, 19.456], [4.816, 4.768, 15.201], [6.35, 5.005, 24.284], [1.894, 5.37, 15.132], [0.07, 7.704, 22.565], [5.198, 10.046, 23.25], [5.058, 6.55, 19.706], [6.399, 8.61, 20.425], [7.112, 2.87, 22.351], [5.875, 6.307, 21.549], [9.824, 5.666, 19.554], [3.327, 7.632, 20.899], [1.69, 2.667, 22.185], [0.756, 8.793, 19.764], [2.442, 0.738, 22.013], [5.763, 8.074, 23.421], [9.11, 10.113, 19.232], [7.903, 8.456, 18.798], [2.39, 10.142, 17.96], [6.083, 0.459, 21.633], [4.324, 4.29, 22.287], [7.01, 6.51, 19.005], [3.211, 6.735, 23.812], [2.59, 4.184, 21.376], [4.594, 8.297, 18.596], [0.507, 0.137, 18.425], [8.246, 9.461, 22.712], [9.59, 0.995, 22.156], [5.13, 2.602, 16.987], [8.602, 2.591, 24.39], [0.117, 9.343, 16.68], [1.538, 5.83, 21.778], [4.158, 1.481, 22.837], [1.241, 5.251, 18.768], [7.66, 4.097, 17.403], [7.88, 1.119, 23.271], [0.057, 4.91, 17.173], [9.941, 9.538, 21.365], [8.004, 4.246, 23.486], [8.73, 2.81, 19.683], [3.613, 2.698, 20.27], [3.75, 7.623, 15.654], [2.161, 7.862, 22.568], [1.156, 9.794, 22.317], [4.472, 3.551, 18.625], [5.474, 2.759, 15.096], [6.408, 8.36, 14.802], [2.755, 8.147, 13.791], [9.444, 0.28, 14.819], [2.033, 6.932, 17.854], [-0.1, 7.056, 16.512], [8.429, 0.949, 11.195], [0.062, 3.925, 14.205], [7.569, 1.642, 17.943], [2.501, 4.052, 17.471], [7.127, 3.952, 14.212], [6.99, 5.959, 16.31], [3.833, 6.666, 12.525], [0.74, 8.472, 10.616], [10.418, 8.469, 14.184], [4.99, 9.381, 16.416], [5.546, 5.21, 13.116]]}, "run_times": ["melt and quench of 2 cells with the learned potential PET-MAD, 64 runs (160 atoms): 2,224 to 5,007 s each on 4 vCPUs (AMD EPYC, Intel Xeon).", "r²SCAN relaxation, 128 runs (160 atoms): 94 to 841 s each on 16 vCPUs (AMD EPYC, Intel Xeon).", "HSE06 single point, 4 runs (160 atoms): 440 to 697 s each on 16 vCPUs (AMD EPYC, Intel Xeon)."]}